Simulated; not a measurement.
{"series": "Core levels of the products of the adsorption of AlMe2Cl on α-cristobalite SiO₂(101)", "what_changes": "how the surface is ended", "about": "These values are gathered from the members' own records, and the series may have further members that aren't given here. A pair of members is compared in the methods that have both. The methods disagree on it if two put it in opposite orders, each by more than any stated margin, and it's otherwise too close to tell if one is within that margin. Signs are counted likewise. A percentage is null where the mean size is within the margin. Agreement between methods doesn't show that they're right.", "quantities": [{"quantity": "Al 2p3/2 binding energy from the clean face's vacuum level, in eV", "methods_and_checks": ["Plane-wave PAW DFT in VASP 6.6.1, as the difference of total energies with and without a core hole, corrected on a surface for the hole's periodic images. Each functional takes the same structure, which r²SCAN+rVV10 in our DFT code relaxed, mostly from a learned potential's proposal. Each element's binding energies are tied to one measured line, so the functionals' agreement on their size shows little, and it's their changes between members that test them. The runs have a frozen core, and on our test molecules r²SCAN's 2p shifts of Al, Si, P and S were on average 6 to 7% larger than all-electron PySCF's, by up to 0.6 eV, and some metals' were off by as large a share or more. A small shift whose initial- and final-state parts nearly cancel can be off by a larger one. A member with unlike atoms of an element gives the sort that its note names. Unless the quantity names an element, that atom can be of another element from one member to the next, as the one that binds comes first. Outside metals each face has its own zero, its vacuum level, so a change of binding energy between faces includes that of their potentials, and spectra wouldn't show it as it stands. Members can differ in their site and coverage, and their own records have the known errors."], "members": [{"member": "α-cristobalite SiO₂(101) with 4.9 Cl per nm²", "note": "2p3/2 of Al in CH3AlCl, bonded to C and Cl, and to 2 Cl of the surface; its sort is unchecked against measurements", "r²SCAN": 80.25, "HSE06": 80.23, "PBEsol": 80.02}, {"member": "α-cristobalite SiO₂(101) with 4.9 OCH₃ per nm²", "note": "2p3/2 of Al in CH3AlCl, bonded to C and Cl, and to 2 O of the surface; its sort is unchecked against measurements", "r²SCAN": 78.75, "HSE06": 78.71, "PBEsol": 78.59}], "agreement": {"margin": 0.1, "all methods": {"on_each_member's_sign": {"agree": 2, "disagree": 0}, "on_each_pair's_order": {"agree": 1, "disagree": 0}}, "HSE06 against r²SCAN": {"on_each_member's_sign": {"agree": 2, "disagree": 0}, "on_each_pair's_order": {"agree": 1, "disagree": 0}, "mean_difference": -0.03, "mean_absolute_difference_as_percent_of_the_mean_size": 0.0, "mean_absolute_difference_in_changes_between_members_as_percent_of_their_mean_size": 1.3}, "PBEsol against r²SCAN": {"on_each_member's_sign": {"agree": 2, "disagree": 0}, "on_each_pair's_order": {"agree": 1, "disagree": 0}, "mean_difference": -0.195, "mean_absolute_difference_as_percent_of_the_mean_size": 0.2, "mean_absolute_difference_in_changes_between_members_as_percent_of_their_mean_size": 4.7}}}, {"quantity": "shift from free AlMe2Cl's Al bonded to 2 C and Cl, in eV", "methods_and_checks": ["Plane-wave PAW DFT in VASP 6.6.1, as the difference of total energies with and without a core hole, corrected on a surface for the hole's periodic images. Each functional takes the same structure, which r²SCAN+rVV10 in our DFT code relaxed, mostly from a learned potential's proposal. Each element's binding energies are tied to one measured line, so the functionals' agreement on their size shows little, and it's their changes between members that test them. The runs have a frozen core, and on our test molecules r²SCAN's 2p shifts of Al, Si, P and S were on average 6 to 7% larger than all-electron PySCF's, by up to 0.6 eV, and some metals' were off by as large a share or more. A small shift whose initial- and final-state parts nearly cancel can be off by a larger one. A member with unlike atoms of an element gives the sort that its note names. Unless the quantity names an element, that atom can be of another element from one member to the next, as the one that binds comes first. Outside metals each face has its own zero, its vacuum level, so a change of binding energy between faces includes that of their potentials, and spectra wouldn't show it as it stands. Members can differ in their site and coverage, and their own records have the known errors."], "members": [{"member": "α-cristobalite SiO₂(101) with 4.9 Cl per nm²", "note": "2p3/2 of Al in CH3AlCl, bonded to C and Cl, and to 2 Cl of the surface; counted from free AlMe2Cl's Al bonded to 2 C and Cl; its sort is unchecked against measurements", "r²SCAN": -0.2, "HSE06": -0.2, "PBEsol": -0.35}, {"member": "α-cristobalite SiO₂(101) with 4.9 OCH₃ per nm²", "note": "2p3/2 of Al in CH3AlCl, bonded to C and Cl, and to 2 O of the surface; counted from free AlMe2Cl's Al bonded to 2 C and Cl; its sort is unchecked against measurements", "r²SCAN": -1.71, "HSE06": -1.73, "PBEsol": -1.78}], "agreement": {"margin": 0.1, "all methods": {"on_each_member's_sign": {"agree": 2, "disagree": 0}, "on_each_pair's_order": {"agree": 1, "disagree": 0}}, "HSE06 against r²SCAN": {"on_each_member's_sign": {"agree": 2, "disagree": 0}, "on_each_pair's_order": {"agree": 1, "disagree": 0}, "mean_difference": -0.01, "mean_absolute_difference_as_percent_of_the_mean_size": 1.0, "mean_absolute_difference_in_changes_between_members_as_percent_of_their_mean_size": 1.3}, "PBEsol against r²SCAN": {"on_each_member's_sign": {"agree": 2, "disagree": 0}, "on_each_pair's_order": {"agree": 1, "disagree": 0}, "mean_difference": -0.11, "mean_absolute_difference_as_percent_of_the_mean_size": 11.5, "mean_absolute_difference_in_changes_between_members_as_percent_of_their_mean_size": 5.3}}}, {"quantity": "C 1s binding energy from the clean face's vacuum level, in eV", "methods_and_checks": ["Plane-wave PAW DFT in VASP 6.6.1, as the difference of total energies with and without a core hole, corrected on a surface for the hole's periodic images. Each functional takes the same structure, which r²SCAN+rVV10 in our DFT code relaxed, mostly from a learned potential's proposal. Each element's binding energies are tied to one measured line, so the functionals' agreement on their size shows little, and it's their changes between members that test them. The runs have a frozen core, and on our test molecules r²SCAN's 2p shifts of Al, Si, P and S were on average 6 to 7% larger than all-electron PySCF's, by up to 0.6 eV, and some metals' were off by as large a share or more. A small shift whose initial- and final-state parts nearly cancel can be off by a larger one. A member with unlike atoms of an element gives the sort that its note names. Unless the quantity names an element, that atom can be of another element from one member to the next, as the one that binds comes first. Outside metals each face has its own zero, its vacuum level, so a change of binding energy between faces includes that of their potentials, and spectra wouldn't show it as it stands. Members can differ in their site and coverage, and their own records have the known errors."], "members": [{"member": "α-cristobalite SiO₂(101) with 4.9 Cl per nm²", "note": "1s of C in CH3, bonded to 3 H, and to Si of the surface; its sort is unchecked against measurements", "r²SCAN": 289.69, "HSE06": 289.73, "PBEsol": 289.69}, {"member": "α-cristobalite SiO₂(101) with 4.9 OCH₃ per nm²", "note": "1s of C in CH3, bonded to 3 H, and to C of the surface; its sort is unchecked against measurements", "r²SCAN": 289.0, "HSE06": 289.0, "PBEsol": 289.0}], "agreement": {"margin": 0.1, "all methods": {"on_each_member's_sign": {"agree": 2, "disagree": 0}, "on_each_pair's_order": {"agree": 1, "disagree": 0}}, "HSE06 against r²SCAN": {"on_each_member's_sign": {"agree": 2, "disagree": 0}, "on_each_pair's_order": {"agree": 1, "disagree": 0}, "mean_difference": 0.02, "mean_absolute_difference_as_percent_of_the_mean_size": 0.0, "mean_absolute_difference_in_changes_between_members_as_percent_of_their_mean_size": 5.8}, "PBEsol against r²SCAN": {"on_each_member's_sign": {"agree": 2, "disagree": 0}, "on_each_pair's_order": {"agree": 1, "disagree": 0}, "mean_difference": 0.0, "mean_absolute_difference_as_percent_of_the_mean_size": 0.0, "mean_absolute_difference_in_changes_between_members_as_percent_of_their_mean_size": 0.0}}}, {"quantity": "shift from free AlMe2Cl's C bonded to 3 H and Al, in eV", "methods_and_checks": ["Plane-wave PAW DFT in VASP 6.6.1, as the difference of total energies with and without a core hole, corrected on a surface for the hole's periodic images. Each functional takes the same structure, which r²SCAN+rVV10 in our DFT code relaxed, mostly from a learned potential's proposal. Each element's binding energies are tied to one measured line, so the functionals' agreement on their size shows little, and it's their changes between members that test them. The runs have a frozen core, and on our test molecules r²SCAN's 2p shifts of Al, Si, P and S were on average 6 to 7% larger than all-electron PySCF's, by up to 0.6 eV, and some metals' were off by as large a share or more. A small shift whose initial- and final-state parts nearly cancel can be off by a larger one. A member with unlike atoms of an element gives the sort that its note names. Unless the quantity names an element, that atom can be of another element from one member to the next, as the one that binds comes first. Outside metals each face has its own zero, its vacuum level, so a change of binding energy between faces includes that of their potentials, and spectra wouldn't show it as it stands. Members can differ in their site and coverage, and their own records have the known errors."], "members": [{"member": "α-cristobalite SiO₂(101) with 4.9 Cl per nm²", "note": "1s of C in CH3, bonded to 3 H, and to Si of the surface; counted from free AlMe2Cl's C bonded to 3 H and Al; its sort is unchecked against measurements", "r²SCAN": -0.21, "HSE06": -0.22, "PBEsol": -0.31}, {"member": "α-cristobalite SiO₂(101) with 4.9 OCH₃ per nm²", "note": "1s of C in CH3, bonded to 3 H, and to C of the surface; counted from free AlMe2Cl's C bonded to 3 H and Al; its sort is unchecked against measurements", "r²SCAN": -0.9, "HSE06": -0.94, "PBEsol": -1.0}], "agreement": {"margin": 0.1, "all methods": {"on_each_member's_sign": {"agree": 2, "disagree": 0}, "on_each_pair's_order": {"agree": 1, "disagree": 0}}, "HSE06 against r²SCAN": {"on_each_member's_sign": {"agree": 2, "disagree": 0}, "on_each_pair's_order": {"agree": 1, "disagree": 0}, "mean_difference": -0.025, "mean_absolute_difference_as_percent_of_the_mean_size": 4.5, "mean_absolute_difference_in_changes_between_members_as_percent_of_their_mean_size": 4.3}, "PBEsol against r²SCAN": {"on_each_member's_sign": {"agree": 2, "disagree": 0}, "on_each_pair's_order": {"agree": 1, "disagree": 0}, "mean_difference": -0.1, "mean_absolute_difference_as_percent_of_the_mean_size": 18.0, "mean_absolute_difference_in_changes_between_members_as_percent_of_their_mean_size": 0.0}}}, {"quantity": "Cl 2p3/2 binding energy from the clean face's vacuum level, in eV", "methods_and_checks": ["Plane-wave PAW DFT in VASP 6.6.1, as the difference of total energies with and without a core hole, corrected on a surface for the hole's periodic images. Each functional takes the same structure, which r²SCAN+rVV10 in our DFT code relaxed, mostly from a learned potential's proposal. Each element's binding energies are tied to one measured line, so the functionals' agreement on their size shows little, and it's their changes between members that test them. The runs have a frozen core, and on our test molecules r²SCAN's 2p shifts of Al, Si, P and S were on average 6 to 7% larger than all-electron PySCF's, by up to 0.6 eV, and some metals' were off by as large a share or more. A small shift whose initial- and final-state parts nearly cancel can be off by a larger one. A member with unlike atoms of an element gives the sort that its note names. Unless the quantity names an element, that atom can be of another element from one member to the next, as the one that binds comes first. Outside metals each face has its own zero, its vacuum level, so a change of binding energy between faces includes that of their potentials, and spectra wouldn't show it as it stands. Members can differ in their site and coverage, and their own records have the known errors."], "members": [{"member": "α-cristobalite SiO₂(101) with 4.9 Cl per nm²", "note": "2p3/2 of Cl in CH3AlCl, bonded to Al; its sort is unchecked against measurements", "r²SCAN": 204.68, "HSE06": 204.67, "PBEsol": 204.66}, {"member": "α-cristobalite SiO₂(101) with 4.9 OCH₃ per nm²", "note": "2p3/2 of Cl in CH3AlCl, bonded to Al; its sort is unchecked against measurements", "r²SCAN": 203.31, "HSE06": 203.28, "PBEsol": 203.33}], "agreement": {"margin": 0.1, "all methods": {"on_each_member's_sign": {"agree": 2, "disagree": 0}, "on_each_pair's_order": {"agree": 1, "disagree": 0}}, "HSE06 against r²SCAN": {"on_each_member's_sign": {"agree": 2, "disagree": 0}, "on_each_pair's_order": {"agree": 1, "disagree": 0}, "mean_difference": -0.02, "mean_absolute_difference_as_percent_of_the_mean_size": 0.0, "mean_absolute_difference_in_changes_between_members_as_percent_of_their_mean_size": 1.5}, "PBEsol against r²SCAN": {"on_each_member's_sign": {"agree": 2, "disagree": 0}, "on_each_pair's_order": {"agree": 1, "disagree": 0}, "mean_difference": 0.0, "mean_absolute_difference_as_percent_of_the_mean_size": 0.0, "mean_absolute_difference_in_changes_between_members_as_percent_of_their_mean_size": 2.9}}}, {"quantity": "shift from free AlMe2Cl's Cl bonded to Al, in eV", "methods_and_checks": ["Plane-wave PAW DFT in VASP 6.6.1, as the difference of total energies with and without a core hole, corrected on a surface for the hole's periodic images. Each functional takes the same structure, which r²SCAN+rVV10 in our DFT code relaxed, mostly from a learned potential's proposal. Each element's binding energies are tied to one measured line, so the functionals' agreement on their size shows little, and it's their changes between members that test them. The runs have a frozen core, and on our test molecules r²SCAN's 2p shifts of Al, Si, P and S were on average 6 to 7% larger than all-electron PySCF's, by up to 0.6 eV, and some metals' were off by as large a share or more. A small shift whose initial- and final-state parts nearly cancel can be off by a larger one. A member with unlike atoms of an element gives the sort that its note names. Unless the quantity names an element, that atom can be of another element from one member to the next, as the one that binds comes first. Outside metals each face has its own zero, its vacuum level, so a change of binding energy between faces includes that of their potentials, and spectra wouldn't show it as it stands. Members can differ in their site and coverage, and their own records have the known errors."], "members": [{"member": "α-cristobalite SiO₂(101) with 4.9 Cl per nm²", "note": "2p3/2 of Cl in CH3AlCl, bonded to Al; counted from free AlMe2Cl's Cl bonded to Al; its sort is unchecked against measurements", "r²SCAN": -0.67, "HSE06": -0.65, "PBEsol": -0.7}, {"member": "α-cristobalite SiO₂(101) with 4.9 OCH₃ per nm²", "note": "2p3/2 of Cl in CH3AlCl, bonded to Al; counted from free AlMe2Cl's Cl bonded to Al; its sort is unchecked against measurements", "r²SCAN": -2.04, "HSE06": -2.05, "PBEsol": -2.03}], "agreement": {"margin": 0.1, "all methods": {"on_each_member's_sign": {"agree": 2, "disagree": 0}, "on_each_pair's_order": {"agree": 1, "disagree": 0}}, "HSE06 against r²SCAN": {"on_each_member's_sign": {"agree": 2, "disagree": 0}, "on_each_pair's_order": {"agree": 1, "disagree": 0}, "mean_difference": 0.005, "mean_absolute_difference_as_percent_of_the_mean_size": 1.1, "mean_absolute_difference_in_changes_between_members_as_percent_of_their_mean_size": 2.2}, "PBEsol against r²SCAN": {"on_each_member's_sign": {"agree": 2, "disagree": 0}, "on_each_pair's_order": {"agree": 1, "disagree": 0}, "mean_difference": -0.01, "mean_absolute_difference_as_percent_of_the_mean_size": 1.5, "mean_absolute_difference_in_changes_between_members_as_percent_of_their_mean_size": 2.9}}}, {"quantity": "shift from the substrate's own line, of a surface atom that the species has changed, in eV", "methods_and_checks": ["Plane-wave PAW DFT in VASP 6.6.1, as the difference of total energies with and without a core hole, corrected on a surface for the hole's periodic images. Each functional takes the same structure, which r²SCAN+rVV10 in our DFT code relaxed, mostly from a learned potential's proposal. Each element's binding energies are tied to one measured line, so the functionals' agreement on their size shows little, and it's their changes between members that test them. The runs have a frozen core, and on our test molecules r²SCAN's 2p shifts of Al, Si, P and S were on average 6 to 7% larger than all-electron PySCF's, by up to 0.6 eV, and some metals' were off by as large a share or more. A small shift whose initial- and final-state parts nearly cancel can be off by a larger one. A member with unlike atoms of an element gives the sort that its note names. Unless the quantity names an element, that atom can be of another element from one member to the next, as the one that binds comes first. Outside metals each face has its own zero, its vacuum level, so a change of binding energy between faces includes that of their potentials, and spectra wouldn't show it as it stands. Members can differ in their site and coverage, and their own records have the known errors."], "members": [{"member": "α-cristobalite SiO₂(101) with 4.9 Cl per nm²", "note": "2p3/2 of surface Si bonded to 3 O, and to C of the species; its sort is unchecked against measurements", "r²SCAN": -0.84, "HSE06": -0.83, "PBEsol": -0.78}, {"member": "α-cristobalite SiO₂(101) with 4.9 OCH₃ per nm²", "note": "1s of surface O bonded to Si, and to Al of the species; its sort is unchecked against measurements", "r²SCAN": -1.14, "HSE06": -1.15, "PBEsol": -1.11}], "agreement": {"margin": 0.1, "all methods": {"on_each_member's_sign": {"agree": 2, "disagree": 0}, "on_each_pair's_order": {"agree": 1, "disagree": 0}}, "HSE06 against r²SCAN": {"on_each_member's_sign": {"agree": 2, "disagree": 0}, "on_each_pair's_order": {"agree": 1, "disagree": 0}, "mean_difference": 0.0, "mean_absolute_difference_as_percent_of_the_mean_size": 1.0, "mean_absolute_difference_in_changes_between_members_as_percent_of_their_mean_size": 6.7}, "PBEsol against r²SCAN": {"on_each_member's_sign": {"agree": 2, "disagree": 0}, "on_each_pair's_order": {"agree": 1, "disagree": 0}, "mean_difference": 0.045, "mean_absolute_difference_as_percent_of_the_mean_size": 4.5, "mean_absolute_difference_in_changes_between_members_as_percent_of_their_mean_size": 10.0}}}]}